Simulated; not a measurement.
{"formula": "TiIrSn", "space_group": "Cm", "property": "relaxed structure and formation energy", "method": {"name": "r²SCAN", "program": "dft", "known_error": "On alloys and other crystals with few anions or none in our tests, it missed measured formation enthalpies by 0.05 eV per atom and volumes by 1.5% on average. Its competing phases and elements may have used any of our builds. Put on one zero, their energies agreed within 0.13 meV per atom in nine of ten, but about one magnetic run in fifty ended in another state."}, "notes": ["A learned potential took the relaxation's first steps, and DFT finished it. No distortion of lower symmetry was looked for, except any that an order of spins or orbitals brings, so the crystal may be unstable against one.", "The values with spin–orbit coupling rest on a further run, with no atom moved. All the others leave it out.", "The hull is built from a list of measured and predicted phases of these elements, in the same method. Most of those were relaxed by a learned potential and then loosely by DFT, which in a few left the potential's cell as it was.", "In our tests the cohesive energies of 22 transition metals missed by 0.4 eV per atom on average, and a compound carries its elements' errors in proportion.", "A label such as Ti1 counts that element's sites, in the structure's order.", "The formation energy is relative to ω-Ti (lower in r²SCAN than its usual form), fcc Ir and grey Sn.", "In an intermetallic compound, boride, carbide or silicide of a transition metal, the gap in r²SCAN can be too wide as well as too narrow."], "caution": "Some of these results are doubtful; see the notes after them.", "structure": {"cell": {"a": 7.661, "b": 4.566, "c": 7.47, "beta": 120.5}, "sites": [["Ti", "2a", 0, 0, 0], ["Ti", "2a", 0.0903, 0, 0.5097], ["Ir", "2a", 0.2854, 0, 0.911], ["Ir", "2a", 0.3388, 0, 0.3552], ["Sn", "2a", 0.5537, 0, 0.7705], ["Sn", "2a", 0.6422, 0, 0.2812]], "relaxed_in": "r²SCAN", "before_relaxation": {"source": "a guess, made by putting other elements into another crystal's structure, and relaxing or resizing it with learned potentials", "space_group": "Cm", "cell": {"a": 7.701, "b": 4.561, "c": 7.413, "beta": 120.18}, "sites": [["Ti", "2a", 0, 0, 0], ["Ti", "2a", 0.0941, 0, 0.5124], ["Ir", "2a", 0.2904, 0, 0.9191], ["Ir", "2a", 0.3467, 0, 0.3532], ["Sn", "2a", 0.5534, 0, 0.7679], ["Sn", "2a", 0.6523, 0, 0.2857]]}}, "values": {"formation_energy_eV_per_atom": -0.727, "energy_above_hull_meV_per_atom": 0, "cohesive_energy_eV_per_atom": 5.75, "band_gap_eV": 0.53, "gap_is_direct": false, "least_direct_gap_eV": 0.87, "density_g_per_cm3": 10.58, "volume_Å3_per_atom": 18.76, "magnetic_order": "none", "formation_energy_with_spin_orbit_eV_per_atom": -0.719, "band_gap_with_spin_orbit_eV": 0.5, "least_direct_gap_with_spin_orbit_eV": 0.85, "dimensions_of_bonding": 3, "is_polar": true, "nearest_neighbours_Å": {"Ti–Ir": 2.58, "Ir–Sn": 2.63}, "neighbours": {"Ti1": "4 Ir (1 at 2.59, 1 at 2.61 and 2 at 2.69 Å) and 5 Sn (2 at 2.91, 1 at 2.95 and 2 at 3.01 Å)", "Ti2": "4 Ir (1 at 2.58, 1 at 2.68 and 2 at 2.83 Å) and 6 Sn at 2.96 to 3.10 Å", "Ir1": "4 Ti (1 at 2.58, 1 at 2.59 and 2 at 2.69 Å), 4 Sn (1 at 2.73, 1 at 2.74 and 2 at 2.75 Å) and 1 Ir at 3.13 Å", "Ir2": "4 Ti (1 at 2.61, 1 at 2.68 and 2 at 2.83 Å), 4 Sn (2 at 2.63, 1 at 2.65 and 1 at 2.67 Å) and 1 Ir at 3.13 Å", "Sn1": "4 Ir (1 at 2.67, 1 at 2.74 and 2 at 2.75 Å) and 6 Ti at 2.95 to 3.10 Å", "Sn2": "4 Ir (2 at 2.63, 1 at 2.65 and 1 at 2.73 Å) and 5 Ti (2 at 2.91, 1 at 2.96 and 2 at 3.00 Å)"}, "shortest_distances_of_other_pairs_Å": {"Ti–Ti": 3.51, "Sn–Sn": 3.52}, "lowest_mixture_of_other_formulas": [{"formula": "TiIr", "space_group": "Cmmm", "share_of_atoms": 0.667, "formation_energy_eV_per_atom": -0.957, "structure_is_from": "OQMD"}, {"formula": "Sn", "share_of_atoms": 0.333}], "energy_above_that_mixture_meV_per_atom": -89}, "notes_on_the_results": {"notes": ["With a gap as narrow as this crystal's, r²SCAN can put the wrong valley lowest, as it does in Ge.", "Another structure of this formula, one from the Materials Project in space group F-43m, lies 59 meV per atom above the crystal.", "The relaxed crystal is itself among the listed phases, one built by analogy with a form of TiRhSn.", "No moments survive from a start with parallel spins.", "The band gap is indirect, from the zone-boundary point k = (0, 0, 0.5) to a point near k = (0, 0.67, 0). The least direct gap lies at a point near k = (0.27, 0, −0.55). Here k is in the reciprocal axes of the conventional cell."]}, "run_times": {"relaxation_and_ground_state": ["The learned potential PET-MAD, first guess at the structure, which DFT may not use (6 atoms): 10 s on 4 vCPUs (AMD EPYC).", "r²SCAN single point, 4 runs (6 atoms): from 9 s (96 k-points) to 20 s (384 k-points) on 4 vCPUs (AMD EPYC), summing to 64 s.", "r²SCAN relaxation (6 atoms, 189 k-points, 7 steps): 28 s on 4 vCPUs (AMD EPYC).", "r²SCAN single point with band energies (6 atoms, 196 k-points, bands at 299 k-points): 11 s on 16 vCPUs (AMD EPYC).", "r²SCAN single point with band energies, 2 runs (6 atoms, 196 k-points): 12 s (bands at 15 k-points) and 15 s (bands at 35 k-points) on 4 vCPUs (AMD EPYC).", "r²SCAN+SOC single point with band energies (6 atoms, 96 k-points, bands at 13 k-points): 26 s on 4 vCPUs (AMD EPYC).", "Together these used 13 vCPU-minutes."]}}